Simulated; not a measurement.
{"film": "amorphous MgSiO₃", "guest": "Sr", "method": "Plane-wave PAW DFT in our DFT code, at Γ, in fixed periodic cells with one added atom of the guest. Many starts were proposed by a learned potential, and r²SCAN found every structure here, with a cutoff of 330 eV, coarse grids and a held total spin. Energies are single points at those structures, with a free spin and the program's search for lower electronic states, in r²SCAN, r²SCAN+rVV10 and PBEsol at 570 eV, and in HSE06 and DD-PBE0 at 510 eV. (The cutoffs are smooth, and the program's warnings quote their upper ends, 10% higher.) Another method may prefer another site, spin or path than r²SCAN's. DD-PBE0 is PBE0 with 1/ε∞ of exact exchange, here 0.4. A full shell with a wide gap was tested for a magnetic state only in r²SCAN. There is no spin–orbit coupling, and no thermal or zero-point term. A cell's highest filled and lowest empty Kohn–Sham levels are given where they lie at the guest, shifted for its images, which can put them outside the gap.", "cells": "The film is modelled by 5 periodic cells, with no surface, which were chosen from 8 for a low energy and a wide gap. They were quenched from the melt, with springs to keep hot anions from pairing: 5 by the learned potential NEP89, under 1 GPa, at a median of about 9 K/ps. The learned potential PET-MAD-S 1.6 then annealed each briefly and kept whichever of 210 or more local disturbances lowered it, and r²SCAN+rVV10 relaxed it to zero stress. This record uses 2 of them.", "check_against_measurements": "We found no measured energy of solution or charge level to check these against. Ten ions' bonds in silica, two silicate glasses and As₂Se₃ were a mean of 3.7% from those in X-ray absorption, and mostly too long, which missed our mark of 3%. The measured ions have compensating charges nearby, which these lack, and six are in a glass of another composition.", "known_errors": "Cells scatter by a median 0.14 eV, and in 10 trials another seed's first search moved the stablest energy by a mean of 0.15 eV (each about 6% of a typical one), and at worst by 0.65 eV. In cells four times as large, 9 energies at charge +1 moved by a mean of 0.02 eV (about 1%), 16 at +2 by 0.10 eV (2%), and 10 at higher charges by 0.25 eV (5%), and at worst by 0.53 eV. About a tenth of charged sites have a potential that is centred away from the guest, and can be further off. VASP's r²SCAN, at the same structures, differed from 21 energies of solution by a mean of 0.04 eV (1.5%). A search twice as hard found a site over 0.1 eV lower for 16 of 81 charges, and ended that much higher for 3. Real films have rarer and deeper sites, and other defects, than a few small cells do, and their density may differ.", "film_alone": {"atoms_in_a_cell": {"Mg": 22, "O": 66, "Si": 22}, "density_g_per_cm3": 2.81, "r²SCAN_permittivity_at_Γ_as_a_median_of_three_cells": {"static": 7.14, "optical": 2.53}, "gap_at_Γ_eV": {"r²SCAN": 4.49, "r²SCAN+rVV10": 4.39, "PBEsol": 3.8, "HSE06": 5.57, "DD-PBE0": 7.84}}, "definitions": "An energy of solution is that of moving one atom from its own crystal (fcc Sr, relaxed in each semilocal method on a dense mesh), or from the vacuum, to the lowest site found in a cell. Any electrons go to or from the middle of that method's gap. A real contact sets another Fermi level, and each eV higher adds the charge × 1 eV, so a negative energy needn't mean that the metal dissolves. A charge is the whole cell's, and needn't be the guest's oxidation state. Its images are corrected by Kumagai and Oba's scheme. Charges from 0 to +2 were tried. A learned potential relaxed over 100 starts in a cell, in its voids and its bonds, and at each charge r²SCAN relaxed the lowest few and some others. In cell 2 r²SCAN also started from low sites found there for Ca, In and Rh. The guest replaces no atom, so a slow reaction with the film could end lower. A charge has values only if r²SCAN leaves no loose electron, hole or spin in the film in at least half of the cells, though the film's own bonds may take up or give a pair of electrons. A level under 0 or over the gap lies in a band. Two of the film's atoms count as bonded up to 0.33 Å over their covalent radii's sum, unless both are Si, Ge, B or P and they share two or more N, O or C neighbours. A bond is listed as broken or made only if their distance also changes by over 0.5 Å, and a metal's contacts with metals, Si or Ge aren't listed.", "stablest_charge_at_mid-gap": {"r²SCAN": "+2", "r²SCAN+rVV10": "+2", "PBEsol": "+2", "HSE06": "+2", "DD-PBE0": "+2"}, "its_mean_energy_of_solution_eV": {"from_its_crystal": {"r²SCAN": -4.41, "r²SCAN+rVV10": -4.71, "PBEsol": -4.35}, "from_the_free_atom": {"r²SCAN": -6.24, "r²SCAN+rVV10": -6.69, "PBEsol": -6.16, "HSE06": -6.33, "DD-PBE0": -7.0}}, "mean_charge_levels_over_the_valence_edge_eV": {"r²SCAN": {"+2/0": 3.79}, "r²SCAN+rVV10": {"+2/0": 3.77}, "PBEsol": {"+2/0": 3.37}, "HSE06": {"+2/0": 4.66}, "DD-PBE0": {"+2/0": 6.12}}, "methods_agree_on": {"the_stablest_charge": true, "the_sign_from_its_crystal": true, "the_sign_from_the_free_atom": true}, "by_charge": {"0": {"mean_from_its_crystal_eV": {"r²SCAN": -1.32, "r²SCAN+rVV10": -1.56, "PBEsol": -1.4}, "mean_from_the_free_atom_eV": {"r²SCAN": -3.15, "r²SCAN+rVV10": -3.53, "PBEsol": -3.21, "HSE06": -2.58, "DD-PBE0": -2.59}, "r²SCAN_lowest_sites": {"cell 1": {"from_its_crystal_eV": -1.08, "film's_bonds_changed": {"broken": {"Mg–O": 2, "Si–O": 2}, "made": {"Mg–O": 4, "Si–Si": 1}}, "neighbours_Å": "O 2.42, O 2.47, O 2.48, O 2.64, O 2.76, O 3.15, O 3.18", "guest's_Bader_charge_e": 1.67, "cell's_moment_μB": 0, "atoms_within_3.6_Å_of_the_guest_xyz": "O 1.61 -1.70 0.63; O -0.54 -1.99 -1.36; O -0.71 0.37 -2.34; O 2.39 1.12 0.14; O -1.13 -1.63 1.92; Mg 0.87 -1.73 2.36; O -0.85 0.98 2.87; O 1.57 0.10 2.76; O 0.69 3.07 0.86; Mg -2.39 -1.40 -1.97; Si -1.91 1.43 -2.61; Si 2.25 2.60 0.81; O -1.76 2.66 -1.60"}, "cell 2": {"from_its_crystal_eV": -1.57, "film's_bonds_changed": {"broken": {"Mg–O": 12, "Si–O": 1}, "made": {"Mg–O": 12, "Si–Si": 1}}, "neighbours_Å": "O 2.42, O 2.50, O 2.50, O 2.58, O 2.61, O 2.82, O 2.87", "guest's_Bader_charge_e": 1.68, "cell's_moment_μB": 0, "atoms_within_3.6_Å_of_the_guest_xyz": "O -1.19 -0.58 2.03; O 2.36 0.80 -0.18; O 0.93 -1.07 -2.05; O -0.61 2.50 -0.05; O -1.97 0.88 -1.47; O 1.10 1.51 2.12; O 1.82 -2.22 0.03; Si 2.36 1.87 1.13; Si 2.23 -1.82 -1.52; Mg -0.92 1.19 2.90; Si -1.93 2.47 -0.94"}}}, "+2": {"mean_from_its_crystal_eV": {"r²SCAN": -4.41, "r²SCAN+rVV10": -4.71, "PBEsol": -4.35}, "mean_from_the_free_atom_eV": {"r²SCAN": -6.24, "r²SCAN+rVV10": -6.69, "PBEsol": -6.16, "HSE06": -6.33, "DD-PBE0": -7.0}, "r²SCAN_lowest_sites": {"cell 1": {"from_its_crystal_eV": -3.92, "charge_correction_in_that_eV": 1.06, "film's_bonds_changed": {"broken": {"Mg–O": 1}, "made": {"Mg–O": 2}}, "neighbours_Å": "O 2.46, O 2.48, O 2.50, O 2.57, O 2.73, O 2.84, O 2.90", "guest's_Bader_charge_e": 1.66, "cell's_moment_μB": 0, "atoms_within_3.6_Å_of_the_guest_xyz": "O 1.24 -2.12 0.18; O 2.32 0.85 -0.17; O -0.98 -0.20 -2.29; O -0.93 0.61 2.32; O 1.46 -0.28 2.29; O 0.61 2.73 0.51; O -1.32 -2.06 1.55; Mg 0.74 -2.14 2.01; Si 2.19 2.33 0.51; Si 0.40 0.42 3.29; Mg -2.54 -0.68 2.21; O -1.83 2.35 -1.97; Mg -0.74 2.70 2.26"}, "cell 2": {"from_its_crystal_eV": -4.9, "charge_correction_in_that_eV": 0.88, "film's_bonds_changed": {"broken": {"Mg–O": 18}, "made": {"Mg–O": 16}}, "neighbours_Å": "O 2.41, O 2.43, O 2.48, O 2.50, O 2.66, O 2.67, O 2.77, O 2.86", "guest's_Bader_charge_e": 1.65, "cell's_moment_μB": 0, "atoms_within_3.6_Å_of_the_guest_xyz": "O -1.86 -1.53 -0.04; O 1.10 -1.55 -1.51; O -1.51 1.85 0.68; O 1.01 1.84 1.36; O 2.13 -0.82 1.36; O -1.06 0.14 -2.44; O 1.21 1.89 -1.63; O -0.71 -0.26 2.76; Si -0.25 2.81 1.15; Mg 1.28 0.55 2.83; O 3.16 0.41 -0.77; Mg -2.12 -1.59 -1.98; Si 3.36 -0.74 0.33; Si 1.96 -2.73 -0.89; Mg 0.44 -1.04 -3.32; Si 2.65 1.21 -2.08"}}}}, "charges_with_no_value": {"+1": "In r²SCAN an electron lies in the film, away from the guest, in most or all of the cells."}, "doubts": ["Some of these results are doubtful; see the notes after them."], "notes_on_the_results": {"doubts": ["At charge 0 in cell 2, the film ends 0.31 eV lower in r²SCAN once the guest is taken out again, and that gain isn't counted."]}, "run_times": ["the guest's starting places, by geometry alone, 2 runs: 10 to 13 s each on 4 vCPUs (AMD EPYC 9755).", "relaxations with a learned potential, and not DFT, 12 runs (111 atoms): 6 to 42 s each on one shared H100.", "relaxations at each charge, in r²SCAN at the searches' cutoff, in our DFT code, 2 runs (111 atoms): 36 to 41 s each on one H100.", "single points in r²SCAN, then r²SCAN+rVV10, then PBEsol, with the search for lower states, in our DFT code, 6 runs (110 to 111 atoms): 44 to 121 s each on 8 vCPUs (AMD EPYC, AMD EPYC 9755).", "single points in HSE06, then DD-PBE0, with the search for lower states, in our DFT code, 2 runs (110 atoms): 12 s each on one H200.", "relaxations of the film with the guest taken out, in r²SCAN at the searches' cutoff, in our DFT code, 2 runs (110 atoms): 179 to 318 s each on 4 vCPUs (AMD EPYC 9755).", "single points in r²SCAN, with the search for lower states, in our DFT code, 2 runs (110 atoms): 101 to 114 s each on 8 vCPUs (AMD EPYC 9755).", "single points in HSE06, then DD-PBE0, with the search for lower states, in our DFT code, 4 runs (111 atoms): 18 to 30 s each on one H100.", "relaxations at each charge, in r²SCAN at the searches' cutoff, in our DFT code, 3 runs (111 atoms): 70 to 132 s each on 4 vCPUs (AMD EPYC 9755).", "the free atom in r²SCAN, in our DFT code (1 atoms): 42 s on 8 vCPUs (AMD EPYC).", "the free atom in r²SCAN+rVV10, in our DFT code (1 atoms): 44 s on 8 vCPUs (AMD EPYC).", "the free atom in PBEsol, in our DFT code (1 atoms): 8 s on 8 vCPUs (AMD EPYC).", "the free atom in HSE06, in our DFT code (1 atoms): 36 s on 8 vCPUs (AMD EPYC).", "the free atom in DD-PBE0, in our DFT code (1 atoms): 107 s on 8 vCPUs (AMD EPYC 9755).", "the guest's own crystal, relaxed in r²SCAN, in our DFT code (1 atoms): 41 s on 8 vCPUs (AMD EPYC).", "the guest's own crystal, relaxed in r²SCAN+rVV10, in our DFT code (1 atoms): 44 s on 8 vCPUs (AMD EPYC).", "the guest's own crystal, relaxed in PBEsol, in our DFT code (1 atoms): 12 s on 8 vCPUs (AMD EPYC)."]}